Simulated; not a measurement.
{"formula": "Zn2MoO4(TeO3)", "space_group": "P2_1", "property": "relaxed structure and ground state", "method": {"name": "rev-vdW-DF2", "program": "VASP 6.6.1", "in_general": "The crystal is relaxed with density functional theory in VASP, a plane-wave PAW code, using rev-vdW-DF2, a nonlocal van der Waals functional, with spin. DFT starts from a learned potential's guess (PET-MAD or PET-OMat) where that lies near the starting structure, and from the starting structure too where the guess goes far. A few collinear magnetic orders are tried wherever a moment survives, and the relaxation keeps the starting symmetry unless such an order lowers it. All this is at 0 K, for perfectly ordered crystals, without zero-point energy, spin–orbit coupling or a Hubbard U. VASP gives the energies, forces and stresses, and our own optimiser moves the atoms and the cell, with the stress corrected for the finite cutoff."}, "values": {"volume_Å3_per_atom": 14.32, "density_g_per_cm3": 4.91, "formation_energy_eV_per_atom": -1.648, "band_gap_eV": 3.31, "least_direct_gap_eV": 3.38, "magnetic_order": "none"}, "structure": {"cell": {"a": 5.182, "b": 8.473, "c": 7.28, "beta": 99.69}, "sites": [["Zn", "2a", 0.021, 0, 0.2593], ["Zn", "2a", 0.4474, 0.1791, 0.9858], ["Mo", "2a", 0.4214, 0.6716, 0.4846], ["Te", "2a", 0.0118, 0.891, 0.8517], ["O", "2a", 0.188, 0.3488, 0.9549], ["O", "2a", 0.2081, 0.6991, 0.8639], ["O", "2a", 0.2216, 0.5193, 0.5509], ["O", "2a", 0.2429, 0.8499, 0.4499], ["O", "2a", 0.2521, 0.9912, 0.0468], ["O", "2a", 0.2855, 0.1962, 0.3446], ["O", "2a", 0.5001, 0.1114, 0.7336]], "relaxed_in": "rev-vdW-DF2", "starting_structure": "a measured one from the Crystallography Open Database", "before_relaxation": {"space_group": "P2_1", "cell": {"a": 5.178, "b": 8.409, "c": 7.241, "beta": 99.35}, "sites": [["Zn", "2a", 0.022, 0, 0.2605], ["Zn", "2a", 0.4488, 0.1796, 0.9894], ["Mo", "2a", 0.4222, 0.6718, 0.4842], ["Te", "2a", 0.0161, 0.8909, 0.855], ["O", "2a", 0.1885, 0.3497, 0.9567], ["O", "2a", 0.2038, 0.6986, 0.8655], ["O", "2a", 0.2233, 0.5185, 0.551], ["O", "2a", 0.2439, 0.848, 0.4499], ["O", "2a", 0.2551, 0.9883, 0.0461], ["O", "2a", 0.2916, 0.1963, 0.3427], ["O", "2a", 0.4939, 0.1125, 0.7319]]}}, "measured": ["Measured at 293 K: a = 5.178 Å, b = 8.409 Å, c = 7.241 Å and β = 99.35° (Nguyen et al., Inorganic Chemistry, 2011; COD 4325287). The relaxed volume is 1.3% larger. In the measured cell, the relaxed fractional coordinates put every atom within 0.04 Å of its measured place."], "notes_on_the_results": {"notes": ["Relaxed Zn₂MoO₄(TeO₃): space group P2_1, 22 atoms in the primitive cell, 14.32 Å³ per atom, 4.91 g/cm³", "Neighbours: Zn1 has 6 O at 2.02 to 2.18 Å [ZnO₆ octahedron, angles 74 to 106°]. Zn2 has 4 O at 1.94 to 1.99 Å [ZnO₄ tetrahedron, angles 97 to 123°]. Mo has 4 O (2 at 1.77, 1 at 1.78 and 1 at 1.81 Å) [MoO₄ tetrahedron]. Te has 3 O (1 at 1.91 and 2 at 1.92 Å) [TeO₃ trigonal pyramid]. O1, O2 and O5 have 1 Te at 1.91 to 1.92 Å and 2 Zn at 1.94 to 2.17 Å. O3, O4, O6 and O7 have 1 Mo at 1.77 to 1.81 Å and 1 Zn at 1.99 to 2.18 Å (Mo–O–Zn 122 to 147°). The shortest Zn–Mo distance is 3.48 Å and Zn–Zn 3.55 Å.", "Formation energy: −1.648 eV per atom, from hcp Zn (space group P6_3/mmc), bcc Mo (space group Im-3m), trigonal Te (space group P3_121) and O₂ molecules.", "Magnetism: no moments survive from a start with parallel spins.", "Band gap (rev-vdW-DF2): 3.31 eV, indirect, from a point near k = (0, 0.33, 0) to Γ. At their nearest, the two edges' k-points lie 0.25 Å⁻¹ apart. The least direct gap is 3.38 eV, at Γ. Here k is in the reciprocal axes of the conventional cell."]}, "run_times": {"this_calculation": ["The learned potential PET-MAD, first guess at the structure, which DFT may not use (22 atoms): 12 s on 4 vCPUs (AMD EPYC).", "VASP, rev-vdW-DF2 single point, 2 runs (22 atoms): 2.3 min (20 k-points, spin-polarised, light settings) and 2.6 min (72 k-points) on 32 vCPUs.", "The learned potential PET-OMat, finite-difference Hessian to precondition DFT's relaxation (22 atoms): 13 s on 4 vCPUs (AMD EPYC).", "VASP, rev-vdW-DF2 relaxation (22 atoms, 20 k-points, 4 steps): 4.2 min on 32 vCPUs (AMD EPYC).", "VASP, rev-vdW-DF2 single point with band energies (22 atoms, 36 k-points, bands at 114 k-points): 6.8 min on 32 vCPUs (AMD EPYC).", "Together these used 8.5 vCPU-hours."]}}